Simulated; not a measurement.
{"formula": "AuGeS", "space_group": "Pmn2_1", "property": "lattice thermal conductivity", "of": {"temperature_K": 600}, "method": {"name": "the phonons' Boltzmann equation with three-phonon, four-phonon and isotope scattering but none by electrons, and wave-like tunnelling between branches, on forces from r²SCAN", "program": "The DFT code, phono3py 4.13 and FourPhonon 1.3, with our own scripts for the force constants", "known_error": "In our test on six metals, against the lattice's part in published calculations that have the electrons' scattering, three came within 15% and three were about 2 to 4 times too high, and four carbides and nitrides that we checked for their high values were 4 to 9 times too high."}, "notes": ["The crystal is taken as perfectly ordered, and any mixing of its elements on one kind of site, as in a solid solution, would usually lower the conductivity, and greatly if their masses differ widely.", "The conductivity is a mean over directions, for the perfect lattice as it is at 0 K, whether or not that survives to this temperature.", "The force constants were fitted to the forces in 244 randomly displaced supercells, without the long-range forces of Born charges, which need a gap.", "In r²SCAN the crystal has no gap, or one of under 0.1 eV. Heat that electrons carry, which is most of a good metal's, is left out, and so is their scattering of phonons. In our test, InAs, InSb and black phosphorus, whose calculated gaps are under 0.1 eV, came within 13% of their measured conductivities. Cu, TiC and θ-TaN came within 15% of the lattice's part in published calculations that have that scattering, but W was 4 times as high. Al was about 2 to 3.5 times as high as published even without it. TiN, HfN, TaC and NbC, which were checked for their high values, were 4 to 9 times as high as published lattice parts.", "The strongest bonds set the cubic forces' share, which says little of a loosely held atom.", "The carriers' medians are weighted by the heat that each mode carries, and that of the free path needn't be the product of the other two. These medians follow whichever modes still carry the heat, so more scattering can raise them.", "Branches are counted from the lowest at each wavevector.", "The phonons' mesh has 2,145 wavevectors, and a listed mode's share of the heat is that of all its equivalent wavevectors together. The modes nearest Γ also stand for the longer waves that the mesh misses, so their shares, and those of the lowest frequencies, depend on the mesh. The four-phonon rates are sampled at random, so the lifetime and share of a mode that is scattered mostly that way can be far off.", "Tunnelling between branches is in the conductivity, and is left out of the shares of the heat and of the medians.", "The heat capacity and the diffusivity too are the vibrations' alone.", "The supercells' electrons are smeared by 0.2 eV, which weakens any anomaly that comes from the Fermi surface.", "Wavevectors q are in the reciprocal axes of the conventional cell.", "The values leave out spin–orbit coupling."], "caution": "Some of these results are doubtful; see the notes after them.", "structure": {"cell": {"a": 3.937, "b": 5.08, "c": 6.068}, "sites": [["Au", "2a", 0, 0.236, 0], ["Ge", "2a", 0, 0.0608, 0.3904], ["S", "2a", 0, 0.4282, 0.6104]], "relaxed_in": "r²SCAN", "starting_structure": "a calculated one from the Alexandria database"}, "values": {"conductivity_W_per_m_K": 1.5, "conductivity_by_axis_W_per_m_K": {"a": 1.6, "b": 1.2, "c": 1.8}, "isotopically_pure_conductivity_W_per_m_K": 1.5, "conductivity_in_100_nm_grains_W_per_m_K": 1.3, "conductivity_by_axis_within_one_100_nm_grain_W_per_m_K": {"a": 1.3, "b": 0.99, "c": 1.4}, "frequency_below_which_heat_is_carried_in_100_nm_grains_cm-1": {"50%": 48, "90%": 143}, "percent_of_heat_by_the_lowest_three_branches_in_100_nm_grains": 71, "lattice_thermal_diffusivity_mm2_per_s": 0.75, "isochoric_heat_capacity_MJ_per_m3_K": 2.02, "heat_carriers": {"median_free_path_nm": 8.6, "median_speed_km_per_s": 1.6, "median_lifetime_ps": 4.9, "percent_of_heat_capacity_that_carries_half_the_heat": 2.2}, "frequency_below_which_heat_is_carried_cm-1": {"50%": 42, "90%": 132}, "percent_of_heat_by_frequency_cm-1": {"0 to 20": 18, "20 to 40": 29, "40 to 60": 26, "60 to 80": 10, "80 to 100": 6, "100 to 120": 0, "120 to 140": 3, "140 to 160": 2, "160 to 180": 2, "over 180": 4}, "percent_of_heat_by_branch": {"1": 24, "2": 28, "3": 24, "4": 5, "5": 5, "6": 2, "7 to 18": 12}, "modes_that_carry_the_most_heat": [{"branch": 3, "at": "q = (1/15, 0, 1/11)", "equivalent_wavevectors": 4, "frequency_cm-1": 28, "speed_km_per_s": 3.6, "lifetime_ps": 28, "percent_of_heat": 2.7}, {"branch": 1, "at": "q = (0, 0, 1/11)", "equivalent_wavevectors": 2, "frequency_cm-1": 8, "speed_km_per_s": 1.6, "lifetime_ps": 250, "percent_of_heat": 2.7}, {"branch": 3, "at": "q = (0, 0, 1/11)", "equivalent_wavevectors": 2, "frequency_cm-1": 21, "speed_km_per_s": 4.0, "lifetime_ps": 31, "percent_of_heat": 2.0}, {"branch": 2, "at": "q = (1/15, 0, 0)", "equivalent_wavevectors": 2, "frequency_cm-1": 9, "speed_km_per_s": 1.6, "lifetime_ps": 160, "percent_of_heat": 2.0}, {"branch": 3, "at": "q = (0, 1/13, 0)", "equivalent_wavevectors": 2, "frequency_cm-1": 19, "speed_km_per_s": 3.6, "lifetime_ps": 35, "percent_of_heat": 1.9}, {"branch": 3, "at": "q = (0, 1/13, 1/11)", "equivalent_wavevectors": 4, "frequency_cm-1": 27, "speed_km_per_s": 3.8, "lifetime_ps": 18, "percent_of_heat": 1.8}, {"branch": 3, "at": "q = (1/15, 0, 0)", "equivalent_wavevectors": 2, "frequency_cm-1": 20, "speed_km_per_s": 3.4, "lifetime_ps": 30, "percent_of_heat": 1.7}, {"branch": 3, "at": "q = (1/15, 1/13, 1/11)", "equivalent_wavevectors": 8, "frequency_cm-1": 33, "speed_km_per_s": 3.5, "lifetime_ps": 9.0, "percent_of_heat": 1.4}], "heat_capacity_weighted_anharmonic_linewidth_percent_of_frequency": 5.1, "cubic_forces_at_classical_thermal_displacements_percent_of_harmonic": 30, "four_phonon_percent_of_heat_carrying_phonons_scattering": 16, "tunnelling_percent_of_conductivity": 8}, "ground_state": {"method": "r²SCAN", "program": "dft", "energy_above_hull_meV_per_atom": 69, "magnetic_order": "none"}, "notes_on_the_results": {"notes": ["The conductivity would be 20% higher without four-phonon scattering, and 3% lower in the relaxation-time approximation.", "Our own correction for the longest sound waves, which phono3py's mesh samples poorly, gives 8% of the conductivity.", "The grains' walls are taken to scatter every phonon. The conductivity in grains includes 0.12 W/(m K) of tunnelling, which was calculated again with the walls' scattering added to the modes' widths. The values by axis within one grain include tunnelling.", "Tunnelling isn't calculated again for the mean values without four-phonon scattering and with one isotope of each element, but is held at 0.12 W/(m K).", "By the fitted force constants, the lowest optical mode at Γ is 64 cm⁻¹, moving the atoms mostly along a, with 82% of its kinetic energy on Au and 17% on Ge; and the lowest mode of the waves that double the cell, at q = (0, 1/2, 0), is 34 cm⁻¹, moving the atoms mostly along a, with 71% of its kinetic energy on Au and 29% on Ge. Under 40 cm⁻¹ the fit can be off by tens of cm⁻¹, and can hide a weak instability. A mode can be low because its atoms are heavy, so these shares needn't show which atom is held most loosely.", "At 600 K its phonons are strongly damped. Heat then also shifts their frequencies, which is left out, and can change the value by a third or more.", "A separate calculation of its harmonic spectrum, by frozen waves, found no imaginary mode at its own wavevectors."]}, "run_times": {"this_property": ["Drawing of randomly displaced supercells: 2 s on 4 vCPUs (AMD EPYC).", "r²SCAN single point, 248 runs: from 6 s (18 atoms, 48 k-points) to 43 s (30 atoms, 80 k-points) on 16 vCPUs, summing to 63 min.", "phono3py and FourPhonon, phonon Boltzmann transport with three-phonon scattering and randomly sampled four-phonon processes, after a fit of force constants to given forces (6 atoms, 2,145 three-phonon q-points): 4.5 min on 16 vCPUs (AMD EPYC).", "Together these used 18 vCPU-hours."]}}